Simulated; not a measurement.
{"formula": "K2SnAsH", "space_group": "P2_1/m", "property": "effective masses", "method": {"name": "r²SCAN+rVV10 without spin–orbit coupling or phonons, as the bare bands' conductivity masses, averaged over each edge's carriers at 300 K", "program": "The DFT code and BoltzTraP2 26.3.1", "known_error": "In our tests against HSE06 with spin–orbit coupling, r²SCAN's mean masses were 8% off for the electrons of 12 semiconductors and 13% off for the holes of nine, which were mostly too light."}, "notes": ["A carrier's mass is the harmonic mean over directions.", "The distance to the next band is the least at one k-point, among the states within 0.1 eV of the edge.", "Coordinates of k are in the reciprocal axes of the conventional cell."], "caution": "The crystal's structure or ground state is in some doubt; see the notes after the results.", "structure": {"cell": {"a": 6.665, "b": 4.111, "c": 10.526, "beta": 102.64}, "sites": [["K", "2e", 0.202, 0.25, 0.3999], ["K", "2e", 0.7175, 0.25, 0.9407], ["Sn", "2e", 0.681, 0.25, 0.3088], ["As", "2e", 0.1602, 0.25, 0.8022], ["H", "2e", 0.4174, 0.25, 0.2066]], "relaxed_in": "r²SCAN+rVV10", "starting_structure": "a calculated one from the Alexandria database"}, "values": {"electron_mass_mₑ": 0.22, "electron_masses_by_direction_mₑ": {"along b": 0.11, "at 6° from [10−1]": 0.25, "at 22° from the normal to the bc plane": 1.8}, "electron_density_of_states_mass_mₑ": 0.46, "effective_density_of_conduction_states_at_300_K_per_cm3": 7.9e+18, "conduction_bottom_at": "zone-boundary point k = (0.5, 0, −0.5)", "distance_to_the_next_conduction_band_eV": 0.25, "hole_mass_mₑ": 0.64, "hole_masses_by_direction_mₑ": {"along c": 0.29, "normal to the bc plane": 1.4, "along b": 1.7}, "hole_density_of_states_mass_mₑ": 0.86, "effective_density_of_valence_states_at_300_K_per_cm3": 2e+19, "valence_top_at": "zone-boundary point k = (0.5, 0, −0.5)", "distance_to_the_next_valence_band_eV": 0.94}, "ground_state": {"method": "r²SCAN+rVV10", "program": "dft", "energy_above_hull_meV_per_atom": 0, "magnetic_order": "none"}, "notes_on_the_results": {"notes": ["The remaining notes are on the crystal's structure and ground state.", "At its size, the gap in r²SCAN+rVV10 is typically 20 to 40% too narrow, by our tests, and can be under half the real one."]}, "run_times": {"this_property": ["r²SCAN+rVV10 single point with band energies, 6 runs (10 atoms, 36 k-points): from 7 s (bands at 56 k-points) to 12 s (bands at 320 k-points) on 16 vCPUs (AMD EPYC), summing to 61 s.", "r²SCAN+rVV10 single point with band energies (10 atoms, 36 k-points, bands at 1 k-point): 7 s on 4 vCPUs (AMD EPYC).", "BoltzTraP2, band interpolation and Boltzmann transport (10 atoms, 3 bands, 715 irreducible k-points): 24 s on 4 vCPUs (AMD EPYC).", "Together these used 18 vCPU-minutes."]}}